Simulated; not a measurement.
{"formula": "BaGeSi", "space_group": "P2_13", "property": "band gap under pressure", "method": {"name": "r²SCAN, from cells of slightly less and more volume with the shape and atoms relaxed, at 0 K", "program": "dft", "known_error": "In our tests of r²SCAN on nine mostly stiff crystals without moments, the gap's dE/d ln V was on average 1.0 eV from the measured one and its dE/dP 7 meV per GPa, though a soft crystal's error per GPa can be many times that."}, "caution": "Some of these results are doubtful; see the notes after them.", "structure": {"cell": {"a": 6.841}, "sites": [["Ba", "4a", 0.1216, 0.1216, 0.1216], ["Ge", "4a", 0.421, 0.421, 0.421], ["Si", "4a", 0.8277, 0.8277, 0.8277]], "relaxed_in": "r²SCAN", "starting_structure": "a calculated one from the Materials Project"}, "values": {"gap_slope_with_pressure_meV_per_GPa": -3.5, "gap_slope_with_log_volume_eV": 0.18, "least_direct_gap_slope_with_log_volume_eV": 0.2, "hydrostatic_bulk_modulus_GPa": 51.3}, "ground_state": {"method": "r²SCAN", "program": "dft", "energy_above_hull_meV_per_atom": 46, "band_gap_eV": 0.28, "magnetic_order": "none"}, "notes_on_the_results": {"notes": ["With 1% less and more volume (steps of 0.01 in ln V), and the shape and atoms relaxed, the pressure changes by +0.52 and −0.50 GPa, which is a bulk modulus of 51.3 GPa.", "The r²SCAN gap changes by −1 meV when squeezed and by +2 meV when stretched, so dE/d ln V is 0.18 eV and dE/dP is −3.5 meV per GPa.", "The least direct gap changes by −1 meV when squeezed and by +3 meV when stretched, so its dE/d ln V is 0.20 eV and its dE/dP is −3.9 meV per GPa. The two sides differ, so that slope is rough.", "A slope of under 1 eV in the volume is within the method's error, so even its sign is unsure.", "The remaining notes are on the crystal's structure and ground state.", "In r²SCAN, a gap as narrow as this crystal's is often half the real one, or less."]}, "run_times": {"this_property": ["r²SCAN relaxation in a fixed cell, 3 runs (12 atoms, 128 k-points): from 6 s (3 steps) to 18 s (4 steps) on 16 vCPUs, summing to 35 s.", "r²SCAN single point with band energies, 3 runs (12 atoms, 5×5×5 k-mesh, bands at 39 k-points): 36 to 37 s each on 4 vCPUs (Intel Xeon), summing to 1.8 min.", "Together these used 17 vCPU-minutes."]}}